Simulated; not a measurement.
{"title": "SiH₄(g) → SiH₃* + H*, at the two atoms of one dimer (bare Ge and bare Ge) on otherwise H-covered Ge(001)-2×1", "sort": "dissociative adsorption", "process": "epitaxy on Ge from the vapour, or its doping, pretreatment or contamination", "equation": "SiH₄(g) → SiH₃* + H*", "surface": "H-covered Ge(001)-2×1: rows of dimers, eight to a cell. Each dangling bond bears H, except at the reacting site. The site is the two atoms of one dimer (Ge and Ge), which are bare. What it costs to uncover a site isn't counted. In the equation, * marks a group on the surface.", "molecules": ["silane"], "series": [{"series": "dissociative adsorption, as the crystal changes (reaction: SiH₄(g) → SiH₃* + H*; face: (001)-2×1; cover of the other sites: H; site: the two atoms of one dimer)", "what_changes": "the crystal", "here": "Ge, at the two atoms of one dimer (bare Ge and bare Ge)"}, {"series": "dissociative adsorption, as the cover of the other sites changes (reaction: SiH₄(g) → SiH₃* + H*; crystal: Ge; face: (001)-2×1; at the two atoms of one dimer (bare Ge and bare Ge))", "what_changes": "the cover of the other sites", "here": "H"}, {"series": "dissociative adsorption, as the reaction changes (crystal: Ge; face: (001)-2×1; cover of the other sites: H; at the two atoms of one dimer (bare Ge and bare Ge))", "what_changes": "the reaction", "here": "SiH₄(g) → SiH₃* + H*"}, {"series": "dissociative adsorption, as the face changes (reaction: SiH₄(g) → SiH₃* + H*; crystal: Ge; cover of the other sites: H)", "what_changes": "the face", "here": "(001)-2×1, at the two atoms of one dimer (bare Ge and bare Ge)"}, {"series": "dissociative adsorption, as the site's atoms change (reaction: SiH₄(g) → SiH₃* + H*; crystal: Ge; face: (001)-2×1; cover of the other sites: H; site: the two atoms of one dimer)", "what_changes": "the site's atoms", "here": "at the two atoms of one dimer (bare Ge and bare Ge)"}], "method": {"slab": "The slab has 7 atomic layers, and was built at the bulk's r²SCAN+rVV10 lattice constants. Its lowest two layers are held, as is the underside's ending of H. The top's reconstruction and cover were chosen, and weren't tested against others. For this record DFT relaxed all but the 64 held atoms of the slab's 158 (Ge₁₁₂H₄₆), in a periodic cell of 16.00 by 16.00 Å at 90° (2.56 nm²) that is 27.5 Å high.", "dft": "Plane-wave PAW DFT in our DFT code, with a cutoff of 510 eV (around which the plane waves fade out), the single k-point (0.25, 0.25), Gaussian smearing of 0.02 eV and a dipole correction. Each gas is one molecule in a box, at the same cutoff. Structures were converged on r²SCAN+rVV10's own forces, to 0.03 eV/Å unless a doubt says otherwise, by our optimiser, in which a learned potential only chooses the next point. Each energy is then a single point with a search for lower electronic states, magnetic ones included. The values in HSE06-D3(BJ), rev-vdW-DF2 and RPBE are such single points on r²SCAN+rVV10's structures, and not those methods' own minima or saddles. RPBE has no dispersion term, so can put a state that dispersion binds, as it does a large adsorbed molecule, far too high.", "search": "Paths were searched with the potential PET-MAD (PET-MAD-S 1.6, learned from r²SCAN without spin), with D3(BJ) added. From 2 choices of reacting atoms it relaxed 99 poses with the bonds half made, tried to climb from 6 of them to saddles, and drove the bonds from 10 other starts, and found 9 paths, repeats included. 2 of the lowest paths were then tried in DFT. The record gives one that runs downhill from the gas if there is one, and otherwise the lowest, preferring those without side reactions. Each saddle has a negative curvature in DFT, and was followed down on both sides. A lower path, or another reaction altogether, may exist. Any barrier between the gas and the path's start wasn't searched for in DFT.", "clusters": "A value “on a cluster” is the slab's in HSE06-D3(BJ), plus the named method's less HSE06-D3(BJ)'s on H16Ge9Si, which is cut from each structure around the reacting atoms, with H on its 12 cut bonds. A gas is its own cluster. Those runs are our DFT code's, all-electron and scalar-relativistic, with the functionals in x2c-TZVPPall with added diffuse functions, and with no counterpoise correction. Whatever the cluster leaves out, such as most of a molecule's binding by dispersion, stays the hybrid's. As a test of the cut, the change from r²SCAN+rVV10 to HSE06-D3(BJ) in the barrier differs by 0.06 eV between cluster and slab, or 12% of that value.", "zero_point_terms": "They are harmonic, from the vibrations of 11 atoms at and around the reacting bonds, with all the others held. Each is for r²SCAN+rVV10's own states, and needn't suit a method whose value is between others.", "warnings": "The optimiser's points go through the program's interface for dynamics, which can warn of a trajectory's energy whenever the search jumps to an unrelated structure. A real change of electronic state at a given structure shows against its single point, and is then listed as a doubt."}, "known_errors": ["This sort of step missed our check against measurements. Against 3 measured activation energies of hydrides' and HCl's sticking on Si(001) and Ge(001), with zero-point terms added and the lowest of our mechanisms for each, r²SCAN+rVV10 was off by 0.33 eV on average (98% of their mean size), and too low in each. On the same structures the error was 0.26 eV (77%) in HSE06-D3(BJ), 0.21 eV (62%) in rev-vdW-DF2, 0.19 eV (57%) in RPBE. An apparent activation energy of sticking is only a rough measure of the saddle's energy from the gas.", "In 94 random steps of this kind, a second search with two to four times the tries found a path more than 0.1 eV lower, or one with no barrier, in 6, where barriers averaged 1.0 eV. Six slower ones hadn't ended, and neither search can find a mechanism that wasn't among its routes.", "On our structures, mostly of non-metals, VASP's single points repeated 133 of r²SCAN+rVV10's barriers to 0.008 eV on average (1% of their mean size), and 159 reaction energies to 0.012 eV (1%). A finer k-mesh moved such values by under 0.01 eV on average (under 1%), and by 0.17 eV at most.", "Energies are electronic ones, extrapolated to no smearing, with no zero-point, thermal or entropy terms and no spin–orbit coupling. They hold for this slab and coverage, and the slab's size wasn't varied for this case."], "reacting_bonds": {"site_and_mechanism": "SiH₃ goes to a surface Ge atom and H to the other", "bonds_to_form": ["Si159–Ge12", "H160–Ge11"], "bonds_to_break": ["Si159–H160"]}, "outcome": "One saddle was found on the path.", "values": [{"quantity": "barrier", "definition": "The energy of the saddle less that of the adsorbed complex. The path itself starts 0.04 eV above the latter, and no barrier between those two was calculated.", "eV": {"r²SCAN+rVV10": 0.53, "HSE06-D3(BJ)": 0.62, "rev-vdW-DF2": 0.67, "RPBE": 0.52, "ωB97M-V on a cluster": 0.8}, "agreement": "The slab's 3 methods with dispersion span 0.14 eV, or 26% of r²SCAN+rVV10's value.", "zero_point_term_to_add_eV": {"r²SCAN+rVV10": -0.05}}, {"quantity": "saddle's energy from the gas", "definition": "The energy of the saddle less that of the reactants apart. It's negative where the saddle lies below the gas's level.", "eV": {"r²SCAN+rVV10": 0.2, "HSE06-D3(BJ)": 0.17, "rev-vdW-DF2": 0.38, "RPBE": 0.72, "ωB97M-V on a cluster": 0.37}, "agreement": "The slab's 3 methods with dispersion agree on the sign, and span 0.21 eV, or 105% of r²SCAN+rVV10's value. RPBE, without dispersion, has the same sign as r²SCAN+rVV10.", "zero_point_term_to_add_eV": {"r²SCAN+rVV10": -0.01}}, {"quantity": "reverse barrier", "definition": "The energy of the saddle less that of the path's end.", "eV": {"r²SCAN+rVV10": 1.89, "HSE06-D3(BJ)": 1.96, "rev-vdW-DF2": 1.68, "RPBE": 1.7, "ωB97M-V on a cluster": 2.14}, "agreement": "The slab's 3 methods with dispersion span 0.28 eV, or 15% of r²SCAN+rVV10's value.", "zero_point_term_to_add_eV": {"r²SCAN+rVV10": -0.05}}, {"quantity": "largest rise", "definition": "Each method's own largest rise from one state to a later one, between the reactants and the products, among the states that it calculated. In r²SCAN+rVV10 it's from the adsorbed complex to the saddle.", "eV": {"r²SCAN+rVV10": 0.53, "HSE06-D3(BJ)": 0.62, "rev-vdW-DF2": 0.67, "RPBE": 0.72, "ωB97M-V on a cluster": 0.8}, "agreement": "The slab's 3 methods with dispersion span 0.14 eV, or 26% of r²SCAN+rVV10's value.", "zero_point_term_to_add_eV": {"r²SCAN+rVV10": -0.05}}, {"quantity": "adsorption energy", "definition": "The energy of the adsorbed complex less that of the reactants apart. It's negative where the gas binds, before it reacts. Only places near the reacting sites were searched.", "eV": {"r²SCAN+rVV10": -0.33, "HSE06-D3(BJ)": -0.45, "rev-vdW-DF2": -0.29, "RPBE": 0.2, "ωB97M-V on a cluster": -0.43}, "agreement": "The slab's 3 methods with dispersion agree on the sign, and span 0.16 eV, or 48% of r²SCAN+rVV10's value. RPBE, without dispersion, has the opposite sign to r²SCAN+rVV10.", "zero_point_term_to_add_eV": {"r²SCAN+rVV10": 0.03}}, {"quantity": "reaction energy", "definition": "The energy of the path's end less that of the reactants apart. It's negative where the step releases energy. The product is the minimum in which this path ends, and may not be the lowest.", "eV": {"r²SCAN+rVV10": -1.7, "HSE06-D3(BJ)": -1.79, "rev-vdW-DF2": -1.3, "RPBE": -0.98, "ωB97M-V on a cluster": -1.77}, "agreement": "The slab's 3 methods with dispersion agree on the sign, and span 0.49 eV, or 29% of r²SCAN+rVV10's value. RPBE, without dispersion, has the same sign as r²SCAN+rVV10.", "zero_point_term_to_add_eV": {"r²SCAN+rVV10": 0.04}}], "rate_constants": {"about": "log₁₀ of rates in s⁻¹ over one saddle at one site, by harmonic transition-state theory. Each takes its method's energies, and r²SCAN+rVV10's quantum vibrations of the atoms that the zero-point terms cover, with those under 50 cm⁻¹ raised to that. The spread is that of the methods with dispersion. It isn't the whole error, since tunnelling, other paths, anharmonic motion and the other atoms' entropy are left out. None is given where a barrier is too low for the theory, or from a molecule that the method binds by under 3kT. They haven't been checked against measurements, and aren't rates of growth or etching.", "tables": [{"of": "From the gas over the saddle. It's for a free site and an ideal gas at 1 Torr, and holds while adsorbed molecules mostly desorb again. None is given where they would mostly fill the site.", "rates": [{"celsius": 300, "log10_per_second": {"r²SCAN+rVV10": 1.1, "HSE06-D3(BJ)": 1.3, "rev-vdW-DF2": -0.5, "RPBE": -3.5, "ωB97M-V on a cluster": -0.4}, "spread_in_decades": 1.8}, {"celsius": 400, "log10_per_second": {"r²SCAN+rVV10": 1.4, "HSE06-D3(BJ)": 1.6, "rev-vdW-DF2": 0.1, "RPBE": -2.5, "ωB97M-V on a cluster": 0.1}, "spread_in_decades": 1.5}, {"celsius": 500, "log10_per_second": {"r²SCAN+rVV10": 1.7, "HSE06-D3(BJ)": 1.9, "rev-vdW-DF2": 0.5, "RPBE": -1.7, "ωB97M-V on a cluster": 0.6}, "spread_in_decades": 1.4}]}, {"of": "From the adsorbed complex over the saddle. The molecule can desorb instead, so this doesn't rank gases by how readily they react.", "rates": [{"celsius": 300, "log10_per_second": {"r²SCAN+rVV10": 7.9, "HSE06-D3(BJ)": 7.0, "rev-vdW-DF2": 6.6, "RPBE": null, "ωB97M-V on a cluster": 5.5}, "spread_in_decades": 2.4}, {"celsius": 400, "log10_per_second": {"r²SCAN+rVV10": 8.5, "HSE06-D3(BJ)": 7.8, "rev-vdW-DF2": 7.4, "RPBE": null, "ωB97M-V on a cluster": 6.5}, "spread_in_decades": 2.0}, {"celsius": 500, "log10_per_second": {"r²SCAN+rVV10": 9.0, "HSE06-D3(BJ)": 8.4, "rev-vdW-DF2": 8.0, "RPBE": null, "ωB97M-V on a cluster": 7.2}, "spread_in_decades": 1.8}]}, {"of": "Backwards from the path's end over the saddle.", "rates": [{"celsius": 300, "log10_per_second": {"r²SCAN+rVV10": -3.3, "HSE06-D3(BJ)": -3.9, "rev-vdW-DF2": -1.5, "RPBE": -1.6, "ωB97M-V on a cluster": -5.4}, "spread_in_decades": 3.9}, {"celsius": 400, "log10_per_second": {"r²SCAN+rVV10": -0.9, "HSE06-D3(BJ)": -1.4, "rev-vdW-DF2": 0.7, "RPBE": 0.6, "ωB97M-V on a cluster": -2.7}, "spread_in_decades": 3.4}, {"celsius": 500, "log10_per_second": {"r²SCAN+rVV10": 0.9, "HSE06-D3(BJ)": 0.5, "rev-vdW-DF2": 2.3, "RPBE": 2.2, "ωB97M-V on a cluster": -0.7}, "spread_in_decades": 3.0}]}]}, "notes": ["HSE06-D3(BJ)'s values, and those on a cluster that build on them, are less sure, since the program warned of the adsorbed complex (dispersion reference change)."], "states": {"about": "All of these are r²SCAN+rVV10's, unless a key names another method. An atom's number is its place in the cell, and a bonded neighbour is any atom within about 1.3 times the sum of the covalent radii, which at a saddle can be a mere contact. Energies count from the surface before the step, with any arriving gas far away. An imaginary wavenumber is from DFT's curvature along a direction that the optimiser's model gave, so its size is a lower limit. Stiff vibrations are the harmonic ones above 1300 cm⁻¹, of the atoms around the reacting bonds alone. Bader's charges are left out where their basins were doubtful, and on a slab with covalent bonds between like atoms, where their signs can mislead. Löwdin's are on another scale, and are too positive by the electrons that their orbitals miss, as their mean shows. A slab's gap and edges are those of the whole thin slab at its k-points, surface states and underside included, so they aren't the material's own. Those points omit Γ, so they can overstate even the slab's gap, and serve only to compare states. Where a molecule has no bound empty level, its LUMO is a state of its box. The dipole is the whole cell's, and is positive where its positive end is on top.", "in_order": [{"state": "the surface before the step", "is": "a minimum", "bonded_neighbours_Å": {"Ge11": "Ge23 2.43, Ge27 2.44, Ge12 2.50", "Ge12": "Ge11 2.50, Ge28 2.52, Ge24 2.52"}, "loewdin_charges_e": {"Ge11": 0.21, "Ge12": -0.1, "mean of all atoms": 0.03}, "gap_eV": {"r²SCAN+rVV10": 1.12, "HSE06-D3(BJ)": 1.5}, "band_edges_from_the_vacuum_eV": {"r²SCAN+rVV10": {"highest_filled": -5.08, "lowest_empty": -3.97}, "HSE06-D3(BJ)": {"highest_filled": -5.24, "lowest_empty": -3.74}}, "dipole_e_Å": 0.15}, {"state": "the arriving gas", "is": "a molecule of SiH₄", "lengths_Å": {"Si159–H160": 1.48}, "stiff_vibrations_per_cm": [2237, 2242, 2243, 2244], "bonded_neighbours_Å": {"Si159": "H162 1.48, H161 1.48, H160 1.48, H163 1.48", "H160": "Si159 1.48"}, "loewdin_charges_e": {"Si159": 0.56, "H160": -0.08, "mean of all atoms": 0.05}, "homo_lumo_gap_eV": {"r²SCAN+rVV10": 8.81, "HSE06-D3(BJ)": 9.0}}, {"state": "the adsorbed complex", "is": "a minimum off the path, the lowest that was found with the gas whole, which may lie at another site", "energy_eV": -0.33, "lengths_Å": {"Si159–H160": 1.52, "H160–Ge11": 2.1, "Si159–Ge11": 3.23}, "stiff_vibrations_per_cm": [1945, 2233, 2254, 2262], "bonded_neighbours_Å": {"Ge11": "Ge23 2.45, Ge27 2.45, Ge12 2.54", "Si159": "H161 1.48, H163 1.48, H162 1.48, H160 1.52", "H160": "Si159 1.52"}, "loewdin_charges_e": {"Ge11": 0.2, "Si159": 0.61, "H160": -0.08, "mean of all atoms": 0.03}, "gap_eV": {"r²SCAN+rVV10": 1.42, "HSE06-D3(BJ)": 1.81}, "dipole_e_Å": 0.32}, {"state": "the path's start", "is": "a minimum", "energy_eV": -0.29, "lengths_Å": {"Si159–Ge12": 3.82, "H160–Ge11": 2.03, "Si159–H160": 1.52}}, {"state": "the saddle", "is": "a saddle", "energy_eV": 0.2, "lengths_Å": {"Si159–Ge12": 2.79, "H160–Ge11": 1.69, "Si159–H160": 1.73}, "angles_deg": {"H160–Si159–Ge12": 79, "Si159–H160–Ge11": 123}, "imaginary_wavenumber_per_cm": 244, "stiff_vibrations_per_cm": [1539, 2120, 2201, 2236], "bonded_neighbours_Å": {"Ge11": "H160 1.69, Ge23 2.45, Ge27 2.45, Ge12 2.51", "Ge12": "Ge24 2.48, Ge28 2.48, Ge11 2.51, Si159 2.79", "Si159": "H163 1.48, H162 1.48, H161 1.50, H160 1.73, Ge12 2.79", "H160": "Ge11 1.69, Si159 1.73"}, "loewdin_charges_e": {"Ge11": 0.15, "Ge12": -0.15, "Si159": 0.59, "H160": -0.06, "mean of all atoms": 0.03}, "gap_eV": {"r²SCAN+rVV10": 1.62, "HSE06-D3(BJ)": 1.99}, "dipole_e_Å": 0.23}, {"state": "the path's end", "is": "a minimum", "energy_eV": -1.7, "lengths_Å": {"Si159–Ge12": 2.37, "H160–Ge11": 1.54, "Si159–H160": 4.03}, "stiff_vibrations_per_cm": [2047, 2196, 2210, 2214], "bonded_neighbours_Å": {"Ge11": "H160 1.54, Ge27 2.45, Ge23 2.45, Ge12 2.50", "Ge12": "Si159 2.37, Ge24 2.45, Ge28 2.45, Ge11 2.50", "Si159": "H161 1.49, H163 1.49, H162 1.49, Ge12 2.37", "H160": "Ge11 1.54"}, "loewdin_charges_e": {"Ge11": 0.1, "Ge12": -0.03, "Si159": 0.44, "H160": -0.02, "mean of all atoms": 0.03}, "gap_eV": {"r²SCAN+rVV10": 1.78, "HSE06-D3(BJ)": 2.17}, "dipole_e_Å": 0.2}]}, "structures": {"about": "Positions in Å of the reacting groups and the atoms that hold them, with the vacuum along +z. The slab is periodic in its plane, so two bonded atoms may be printed a cell apart. The minima and saddles are r²SCAN+rVV10's.", "the path's start": "Ge11 9.05 8.00 15.01; Ge12 11.48 8.00 15.75; Ge23 8.11 5.96 14.05; Ge24 11.88 6.11 14.13; Ge27 8.10 10.05 14.05; Ge28 11.88 9.89 14.13; Si159 8.53 8.03 18.17; H160 8.00 7.99 16.74; H161 7.31 8.04 19.02; H162 9.33 6.81 18.38; H163 9.32 9.26 18.33", "the saddle": "Ge11 8.92 8.00 15.09; Ge12 11.38 8.00 15.56; Ge23 8.10 5.94 14.05; Ge24 11.90 6.05 14.10; Ge27 8.10 10.06 14.05; Ge28 11.89 9.94 14.10; Si159 9.92 7.97 17.93; H160 8.64 7.98 16.75; H161 8.70 7.92 18.80; H162 10.66 6.74 18.29; H163 10.54 9.27 18.26", "the path's end": "Ge11 8.76 8.00 15.33; Ge12 11.26 8.00 15.35; Ge23 8.12 6.00 14.07; Ge24 11.88 6.01 14.06; Ge27 8.12 10.00 14.07; Ge28 11.88 9.99 14.07; Si159 12.18 7.92 17.54; H160 8.22 8.00 16.77; H161 11.38 7.01 18.40; H162 13.57 7.41 17.45; H163 12.20 9.27 18.15"}, "run_times": ["relaxations with the learned potential PET-MAD and D3(BJ) (158 atoms): 27 s on 8 vCPUs (Intel Xeon).", "search for the step's paths with the learned potential PET-MAD and D3(BJ) (163 atoms): 4,419 s on 16 vCPUs (AMD EPYC).", "r²SCAN+rVV10 relaxation in our DFT code, with the learned potential PET-MAD choosing the steps, 4 runs (158 to 163 atoms): 108 to 579 s each on 16 vCPUs (AMD EPYC).", "r²SCAN+rVV10 single point in our DFT code, with a search for lower electronic states, 7 runs (158 to 163 atoms): 316 to 493 s each on 16 vCPUs (AMD EPYC, Intel Xeon).", "r²SCAN+rVV10 relaxation of a molecule in our DFT code, with the learned potential PET-MAD choosing the steps (5 atoms): 19 s on 8 vCPUs (AMD EPYC).", "r²SCAN+rVV10 single point of a molecule in our DFT code, with a search for lower electronic states (5 atoms): 20 s on 8 vCPUs (AMD EPYC).", "r²SCAN+rVV10 search for saddles and their ends in our DFT code, with the learned potential PET-MAD choosing the steps (163 atoms): 2,284 s on 16 vCPUs (AMD EPYC).", "rev-vdW-DF2 single point of a molecule in our DFT code, with a search for lower electronic states (5 atoms): 10 s on 8 vCPUs (AMD EPYC).", "RPBE single point of a molecule in our DFT code, with a search for lower electronic states (5 atoms): 6 s on 8 vCPUs (AMD EPYC).", "HSE06-D3(BJ) single point of a molecule in our DFT code, with a search for lower electronic states (5 atoms): 15 s on 8 vCPUs (AMD EPYC).", "rev-vdW-DF2 single point in our DFT code, with a search for lower electronic states (158 atoms): 143 s on 16 vCPUs (AMD EPYC).", "RPBE single point in our DFT code, with a search for lower electronic states (158 atoms): 138 s on 16 vCPUs (AMD EPYC).", "HSE06-D3(BJ) single point in our DFT code, with a search for lower electronic states (158 atoms): 40 s on one H200.", "rev-vdW-DF2 single points on 3 structures in our DFT code, with a search for lower electronic states (163 atoms): 832 s on 16 vCPUs (AMD EPYC).", "RPBE single points on 3 structures in our DFT code, with a search for lower electronic states (163 atoms): 771 s on 16 vCPUs (AMD EPYC).", "HSE06-D3(BJ) single points on 3 structures in our DFT code, with a search for lower electronic states (163 atoms): 127 s on one H200.", "r²SCAN+rVV10 force constants by finite differences in our DFT code, 4 runs (158 to 163 atoms): 803 to 4,924 s each on 16 vCPUs (AMD EPYC, Intel Xeon).", "r²SCAN+rVV10 force constants by finite differences in our DFT code (5 atoms): 48 s on 8 vCPUs (AMD EPYC).", "single points of a molecule or a capped cluster in HSE06-D3(BJ), ωB97M-V, r²SCAN+rVV10, in a triple-zeta basis, in our DFT code, 2 runs (5 to 21 atoms): 3 to 26 s each on 8 vCPUs (AMD EPYC).", "single points of a molecule or a capped cluster in HSE06-D3(BJ), ωB97M-V, r²SCAN+rVV10, in a triple-zeta basis, in our DFT code, 3 runs (26 atoms): 34 to 47 s each on 16 vCPUs (AMD EPYC)."]}